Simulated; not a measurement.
{"formula": "CuZnSe2", "space_group": "P3m1", "property": "electric field gradients and quadrupole couplings", "method": {"name": "r²SCAN", "program": "dft", "known_error": "In our tests on 74 crystals, 83 quadrupole couplings of various elements lay typically 10% from the measured ones, and within 25% four times in five, though small ones can be far off."}, "notes": ["The gradients are for atoms at rest. Vzz is the tensor's principal value of largest size. A coupling is the size of eQVzz/h, for the isotope's tabulated quadrupole moment Q (Stone, IAEA, INDC(NDS)-0833, 2021). A site's number counts its element's sites in the structure's order."], "caution": "Some of these results are doubtful; see the notes after them.", "values": {"sites": {"Cu": {"Vzz_1e21_V_per_m2": -3.65, "asymmetry": 0.0, "Vzz_axis": "along c (towards a neighbouring Se)", "isotope": "63Cu", "quadrupole_coupling_size_MHz": 19.4, "highest_NQR_line_MHz": 9.7}, "Zn": {"Vzz_1e21_V_per_m2": 0.2, "asymmetry": 0.0, "isotope": "67Zn", "quadrupole_coupling_size_MHz": 0.584, "highest_NQR_line_MHz": 0.175}, "Se1": {"Vzz_1e21_V_per_m2": 0.28, "asymmetry": 0.0}, "Se2": {"Vzz_1e21_V_per_m2": -4.82, "asymmetry": 0.0}}}, "structure": {"cell": {"a": 3.887, "c": 6.551}, "sites": [["Cu", "1a", 0, 0, 0], ["Zn", "1b", "1/3", "2/3", 0.494], ["Se", "1a", 0, 0, 0.6332], ["Se", "1b", "1/3", "2/3", 0.1212]], "relaxed_in": "r²SCAN", "starting_structure": "a calculated one from the Alexandria database"}, "ground_state": {"method": "r²SCAN", "program": "dft", "energy_above_hull_meV_per_atom": 50, "magnetic_order": "none"}, "notes_on_the_results": {"notes": ["By Löwdin's projections, Cu's d orbitals hold 9.64 electrons, and dxy + dx²−y² − (dxz + dyz)/2 − dz² is −0.06, with z along the axis of Vzz. These counts move charge from anions to cations, so they compare only between sites with like neighbours, and to about 0.03 electron. A positive imbalance makes Vzz more positive, but uneven p orbitals, which aren't counted, often outweigh it.", "At Zn, Se1 and Se2, a coarser mesh of k-points may change the gradient by up to a quarter, or by 0.04 × 10²¹ V/m² where it is small.", "The remaining notes are on the crystal's structure and ground state.", "Another structure of this formula, one from Alexandria in space group R3m, lies 10 meV per atom below the crystal."]}, "run_times": {"this_property": ["r²SCAN single point with electric field gradients, 2 runs (4 atoms): 27 s (5,616 k-points) and 41 s (14,297 k-points) on 16 vCPUs (Intel Xeon).", "r²SCAN single point (4 atoms, 2,890 k-points): 59 s on 4 vCPUs (Intel Xeon).", "Together these used 22 vCPU-minutes."]}}